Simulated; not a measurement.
{"formula": "Ca8AsP5", "space_group": "I-4", "property": "relaxed structure and formation energy", "method": {"name": "r²SCAN", "program": "dft", "known_error": "On compounds other than oxides and halides in our tests, it missed measured formation enthalpies by 0.06 eV per atom and volumes by 1.6% on average. Its competing phases and elements may have used any of our builds. Put on one zero, their energies agreed within 0.13 meV per atom in nine of ten, but about one magnetic run in fifty ended in another state."}, "notes": ["A learned potential took the relaxation's first steps, and DFT finished it. No distortion of lower symmetry was looked for, except any that an order of spins or orbitals brings, so the crystal may be unstable against one.", "The hull is built from a list of measured and predicted phases of these elements, in the same method. Most of those were relaxed by a learned potential and then loosely by DFT, which in a few left the potential's cell as it was.", "The states at the Fermi level are averaged over about 0.1 eV.", "A label such as Ca1 counts that element's sites, in the structure's order.", "The formation energy is relative to fcc Ca, black As (not its usual form) and black P (measured enthalpies usually start from red P or else from white P, which lies higher).", "Our list of phases has no other structure of this formula, so none was compared."], "structure": {"cell": {"a": 8.759, "c": 8.726}, "sites": [["Ca", "8g", 0.0689, 0.1828, 0.3079], ["Ca", "8g", 0.071, 0.3238, 0.9439], ["As", "2a", 0, 0, 0], ["P", "2c", 0, 0.5, 0.25], ["P", "8g", 0.1261, 0.2507, 0.6259]], "relaxed_in": "r²SCAN", "before_relaxation": {"source": "a calculated one from the Alexandria database", "space_group": "I-4", "cell": {"a": 8.784, "c": 8.746}, "sites": [["Ca", "8g", 0.0685, 0.1835, 0.3087], ["Ca", "8g", 0.0707, 0.3239, 0.9434], ["As", "2a", 0, 0, 0], ["P", "2c", 0, 0.5, 0.25], ["P", "8g", 0.1262, 0.2508, 0.6262]]}}, "values": {"formation_energy_eV_per_atom": -1.276, "energy_above_hull_meV_per_atom": 71, "cohesive_energy_eV_per_atom": 3.88, "band_gap_eV": 0.0, "states_at_fermi_level_per_eV_per_atom": 0.77, "unenhanced_sommerfeld_coefficient_mJ_per_K2_per_mol_of_atoms": 1.82, "density_g_per_cm3": 2.73, "volume_Å3_per_atom": 23.91, "magnetic_order": "none", "dimensions_of_bonding": 3, "is_polar": false, "nearest_neighbours_Å": {"Ca–P": 2.88, "Ca–As": 2.94}, "neighbours": {"Ca1": "5 P at 2.88 to 3.19 Å and 1 As at 3.18 Å [CaP₅As octahedron, uneven bonds, angles 80 to 107°]", "Ca2": "5 P at 2.89 to 3.16 Å and 1 As at 2.94 Å [CaP₅As octahedron, angles 81 to 108°]", "As": "8 Ca (4 at 2.94 and 4 at 3.18 Å)", "P1": "8 Ca (4 at 2.89 and 4 at 3.15 Å)", "P2": "8 Ca at 2.88 to 3.19 Å"}, "shortest_distances_of_other_pairs_Å": {"Ca–Ca": 3.33}, "lowest_mixture_of_other_formulas": [{"formula": "Ca4P3", "space_group": "Pbam", "share_of_atoms": 0.833, "formation_energy_eV_per_atom": -1.341, "structure_is_by_analogy": true}, {"formula": "Ca4As3", "space_group": "Pbam", "share_of_atoms": 0.167, "formation_energy_eV_per_atom": -1.372, "structure_is_from": "the Materials Project"}], "energy_above_that_mixture_meV_per_atom": 71}, "notes_on_the_results": {"notes": ["Through its 1 As and 5 P, each Ca shares faces with 5 Ca, edges with 6 Ca, and corners with 15 Ca (Ca–P/As–Ca 130 to 161°).", "No moments survive from a start with parallel spins.", "Its Fermi level lies about 0.6 eV below a gap of about 2.0 eV, with 2 holes between them for every 14 atoms."]}, "run_times": {"relaxation_and_ground_state": ["The learned potential PET-MAD, first guess at the structure, which DFT may not use (14 atoms): 9 s on 4 vCPUs (AMD EPYC).", "r²SCAN single point, 3 runs (14 atoms): from 12 s (96 k-points, light settings) to 22 s (96 k-points, spin-polarised, light settings) on 4 vCPUs (AMD EPYC), summing to 49 s.", "r²SCAN single point (14 atoms, 256 k-points): 12 s on 16 vCPUs (AMD EPYC).", "r²SCAN relaxation (14 atoms, 108 k-points, 4 steps): 9 s on 16 vCPUs (AMD EPYC).", "r²SCAN single point with band energies (14 atoms, 192 k-points, bands at 130 k-points): 28 s on 16 vCPUs (AMD EPYC).", "Together these used 17 vCPU-minutes."]}}